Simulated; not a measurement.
{"formula": "Ta2Se", "space_group": "P4/nmm", "property": "lattice thermal conductivity", "of": {"temperature_K": 600}, "method": {"name": "the phonons' Boltzmann equation with three-phonon, four-phonon and isotope scattering but none by electrons, and wave-like tunnelling between branches, on forces from r²SCAN+rVV10", "program": "The DFT code, phono3py 4.13 and FourPhonon 1.3, with our own scripts for the force constants", "known_error": "In our test on six metals, against the lattice's part in published calculations that have the electrons' scattering, three came within 15% and three were about 2 to 4 times too high, and four carbides and nitrides that we checked for their high values were 4 to 9 times too high."}, "notes": ["The conductivity is a mean over directions, for the perfect lattice as it is at 0 K, whether or not that survives to this temperature.", "The force constants were fitted to the forces in 108 randomly displaced supercells, without the long-range forces of Born charges, which need a gap.", "Across weak bonds the value is the least sure: in three layered crystals, other random supercells moved it by 11 to 24%, and the ratio of the best direction to the worst by up to 37%.", "The strongest bonds set the cubic forces' share, which says little of a loosely held atom.", "The carriers' medians are weighted by the heat that each mode carries, and that of the free path needn't be the product of the other two. These medians follow whichever modes still carry the heat, so more scattering can raise them.", "The carriers' speed along a direction is only its part that way, and the figures that name no direction are of the mean.", "Branches are counted from the lowest at each wavevector.", "The phonons' mesh has 2,023 wavevectors, and a listed mode's share of the heat is that of all its equivalent wavevectors together. The modes nearest Γ also stand for the longer waves that the mesh misses, so their shares, and those of the lowest frequencies, depend on the mesh.", "Tunnelling between branches is in the conductivity, and is left out of the shares of the heat and of the medians. Tunnelling isn't calculated again for any figure in grains, with one isotope or without four-phonon scattering.", "The grains' walls are taken to scatter every phonon.", "The heat capacity and the diffusivity too are the vibrations' alone.", "The supercells' electrons are smeared by 0.2 eV, which weakens any anomaly that comes from the Fermi surface.", "Wavevectors q are in the reciprocal axes of the conventional cell.", "The values leave out spin–orbit coupling."], "caution": "Some of these results are doubtful; see the notes after them.", "values": {"conductivity_W_per_m_K": 5.6, "conductivity_by_axis_W_per_m_K": {"a": 8.0, "b": 8.0, "c": 0.82}, "isotopically_pure_conductivity_W_per_m_K": 5.6, "conductivity_in_100_nm_grains_W_per_m_K": 4.4, "lattice_thermal_diffusivity_mm2_per_s": 2.6, "isochoric_heat_capacity_MJ_per_m3_K": 2.17, "heat_carriers": {"median_free_path_nm": 15, "median_speed_km_per_s": 1.9, "median_lifetime_ps": 6.6, "percent_of_heat_capacity_that_carries_half_the_heat": 5.2}, "heat_carriers_along_the_best_direction": {"median_speed_km_per_s": 1.6, "median_lifetime_ps": 6.4, "percent_of_heat_capacity_that_carries_half_the_heat": 3.6}, "heat_carriers_along_the_worst_direction": {"median_speed_km_per_s": 1.3, "median_lifetime_ps": 53, "percent_of_heat_capacity_that_carries_half_the_heat": 0.06}, "frequency_below_which_heat_is_carried_cm-1": {"50%": 73, "90%": 148}, "percent_of_heat_by_frequency_cm-1": {"0 to 20": 11, "20 to 40": 18, "40 to 60": 13, "60 to 80": 15, "80 to 100": 12, "100 to 120": 11, "120 to 140": 7, "140 to 160": 8, "160 to 180": 4, "over 180": 2}, "percent_of_heat_by_branch": {"1": 18, "2": 21, "3": 20, "4": 7, "5": 7, "6": 4, "7 to 18": 23}, "modes_that_carry_the_most_heat": [{"branch": 3, "at": "q = (1/17, 0, 0)", "equivalent_wavevectors": 4, "frequency_cm-1": 25, "speed_km_per_s": 4.1, "lifetime_ps": 63, "percent_of_heat": 2.8}, {"branch": 3, "at": "q = (1/17, 0, 1/7)", "equivalent_wavevectors": 8, "frequency_cm-1": 26, "speed_km_per_s": 3.7, "lifetime_ps": 43, "percent_of_heat": 2.6}, {"branch": 2, "at": "q = (1/17, 1/17, 0)", "equivalent_wavevectors": 4, "frequency_cm-1": 19, "speed_km_per_s": 2.2, "lifetime_ps": 140, "percent_of_heat": 1.5}, {"branch": 1, "at": "q = (1/17, 0, 1/7)", "equivalent_wavevectors": 8, "frequency_cm-1": 14, "speed_km_per_s": 1.8, "lifetime_ps": 97, "percent_of_heat": 1.4}, {"branch": 2, "at": "q = (1/17, 1/17, 1/7)", "equivalent_wavevectors": 8, "frequency_cm-1": 20, "speed_km_per_s": 2.1, "lifetime_ps": 82, "percent_of_heat": 1.4}, {"branch": 3, "at": "q = (0, 0, 1/7)", "equivalent_wavevectors": 2, "frequency_cm-1": 13, "speed_km_per_s": 2.6, "lifetime_ps": 200, "percent_of_heat": 1.4}, {"branch": 1, "at": "q = (1/17, 0, 0)", "equivalent_wavevectors": 4, "frequency_cm-1": 9, "speed_km_per_s": 1.8, "lifetime_ps": 120, "percent_of_heat": 1.1}, {"branch": 2, "at": "q = (1/17, 0, 1/7)", "equivalent_wavevectors": 8, "frequency_cm-1": 18, "speed_km_per_s": 2.8, "lifetime_ps": 22, "percent_of_heat": 0.8}], "heat_capacity_weighted_anharmonic_linewidth_percent_of_frequency": 1.4, "cubic_forces_at_classical_thermal_displacements_percent_of_harmonic": 20, "four_phonon_percent_of_heat_carrying_phonons_scattering": 10, "tunnelling_percent_of_conductivity": 2}, "structure": {"origin_choice": 2, "cell": {"a": 3.367, "c": 9.984}, "sites": [["Ta", "2c", 0.25, 0.25, 0.0763], ["Ta", "2c", 0.25, 0.25, 0.7605], ["Se", "2c", 0.25, 0.25, 0.3605]], "relaxed_in": "r²SCAN+rVV10", "starting_structure": "a measured one from the Crystallography Open Database"}, "ground_state": {"method": "r²SCAN+rVV10", "program": "dft", "energy_above_hull_meV_per_atom": 0, "magnetic_order": "none"}, "notes_on_the_results": {"notes": ["In r²SCAN+rVV10 the crystal has no gap, or one of under 0.1 eV. Heat that electrons carry, which is most of a good metal's, is left out, and so is their scattering of phonons. In our test, InAs, InSb and black phosphorus, whose calculated gaps are under 0.1 eV, came within 13% of their measured conductivities. Cu, TiC and θ-TaN came within 15% of the lattice's part in published calculations that have that scattering, but W was 4 times as high. Al was about 2 to 3.5 times as high as published even without it.", "The conductivity would be 16% higher without four-phonon scattering, and 8% lower in the relaxation-time approximation.", "Our own correction for the longest sound waves, which phono3py's mesh samples poorly, gives 6% of the conductivity.", "A separate calculation of its harmonic spectrum, by frozen waves, found no imaginary mode at its own wavevectors.", "The remaining notes are on the crystal's structure and ground state.", "Learned potentials relaxed some other structures of this formula and put them higher, and DFT didn't calculate them, so one may still be lower."]}, "run_times": {"this_property": ["Drawing of randomly displaced supercells: 1 s on 4 vCPUs (AMD EPYC).", "r²SCAN+rVV10 single point, 112 runs: from 12 s (18 atoms, 72 k-points) to 95 s (30 atoms, 80 k-points) on 16 vCPUs, summing to 57 min.", "phono3py and FourPhonon, phonon Boltzmann transport with three-phonon scattering and randomly sampled four-phonon processes, after a fit of force constants to given forces (6 atoms, 2,023 three-phonon q-points): 4.8 min on 16 vCPUs (AMD EPYC).", "Together these used 16 vCPU-hours."]}}